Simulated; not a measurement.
{"formula": "YIrAl4", "space_group": "Pmma", "property": "orbital make-up of the electronic states", "method": {"name": "r²SCAN, with Löwdin's projections of the states", "program": "our DFT code", "known_error": "In our tests on 61 crystals, our DFT code and VASP agreed within 0.05 eV on a centre and 1 point on a share nine times in ten, but another choice of orbitals often changes a share by 10 to 60% of itself, and typically moves a centre by 0.1 eV, or by 0.3 for an early metal's d and 0.7 for a metal's p."}, "notes": ["Our DFT code projects the states on free atoms' orbitals, made orthogonal by Löwdin's method, and our own script averages over energy, so counts and shares are approximate.", "A shell's centre is the mean energy of the middle 80% of its filled states, over all its element's atoms, and its marks are the means around their 10% and 90% points. Its count includes its share of the bonds, so a formally empty shell has one too.", "Energies are from the Fermi level, and states are counted down to −12 eV, or −17 for Y 4d and Al 3p. A shell may have gaps between its marks, so its centre is a mean and needn't be a level. Weight in a distant band can pull a mark far out, and the centre too.", "Densities of states are of both spins, and are converged to about 5%, except beside narrow peaks and in dips. Those at the Fermi level are averaged over about 0.1 eV, so beside a steep edge they take in its tail.", "The rest of the states lies in shells that aren't named, such as most elements' outer s, or in no orbital, as between the atoms. Most metals' empty p shells aren't projected on, so their neighbours' counts and shares take in part of that weight.", "The d shell of Y is wide enough to take in part of the neighbours' states, so its weight in the filled states and at the Fermi level can be too high.", "These states are calculated without spin–orbit coupling, which would split Ir 5d."], "values": {"filled_shells": {"Y 4d": {"electrons_per_atom": 2.2, "centre_eV": -2.92, "lower_mark_eV": -6.4, "upper_mark_eV": -0.8}, "Ir 5d": {"electrons_per_atom": 8.2, "centre_eV": -4.18, "lower_mark_eV": -6.0, "upper_mark_eV": -2.1}, "Al 3p": {"electrons_per_atom": 2.2, "centre_eV": -4.13, "lower_mark_eV": -8.3, "upper_mark_eV": -1.3}}, "states_at_the_fermi_level_per_eV_per_atom": 0.25, "mean_states_per_eV_per_atom_in_ranges_from_the_fermi_level": {"−1.5 to 0 eV": 0.24, "−0.3 to 0 eV": 0.14, "0 to 0.3 eV": 0.48, "0 to 1.5 eV": 0.52}, "shares_at_the_fermi_level_percent": {"Y 4d": 40, "Al 3p": 30, "Ir 5d": 13, "the rest": 16}, "states_at_the_fermi_level_per_eV_per_atom_of_its_element": {"Y 4d": 0.61, "Ir 5d": 0.19, "Al 3p": 0.11}}, "structure": {"cell": {"a": 7.76, "b": 4.092, "c": 6.841}, "sites": [["Y", "2e", 0.25, 0, 0.3769], ["Ir", "2e", 0.25, 0, 0.8002], ["Al", "2a", 0, 0, 0], ["Al", "2f", 0.25, 0.5, 0.0438], ["Al", "4j", 0.0643, 0.5, 0.6903]], "relaxed_in": "r²SCAN", "starting_structure": "a calculated one from the Alexandria database"}, "ground_state": {"method": "r²SCAN", "program": "our DFT code", "energy_above_hull_meV_per_atom": 99, "magnetic_order": "none"}, "notes_on_the_results": {"notes": ["Within 1.5 eV of the Fermi level the density of states, per eV and atom and averaged over about 0.1 eV, is highest (0.68) at +0.55 eV. Within 1.5 eV of the Fermi level it is lowest (0.11) at −0.40 eV."]}, "run_times": {"this_property": ["Our DFT code, r²SCAN single point with density of states (12 atoms, 225 k-points, 1,440-point k-mesh for the density of states): 37 s on 16 vCPUs (Intel Xeon)."]}}